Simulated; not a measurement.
{"formula": "YSc4Al2", "space_group": "R-3m", "property": "Bader charges", "method": {"name": "r²SCAN, with Bader's analysis of the density", "program": "our DFT code", "known_error": "In our tests on over 100 crystals, our DFT code's and VASP's mean charges of an element differed by 0.01 e in the median, and by about 0.3 e at most, in perchlorates, where our DFT code's match a calculation with all the electrons."}, "notes": ["Sites are numbered by element in the order of the structure's list, and are given only where an element's atoms differ by 0.05 e or more.", "A Bader charge is not an oxidation state: in a salt it's usually smaller, and in an alloy it also counts how the atoms share the space.", "Our own script averages the atoms' charges, and gives any maximum of the density on a bond between two like atoms of a non-metal or metalloid to those atoms.", "Electrons between the atoms, as in an electride, count as an atom's unless the density has a maximum there."], "structure": {"cell": {"a": 5.004, "c": 22.028}, "sites": [["Y", "3a", 0, 0, 0], ["Sc", "6c", 0, 0, 0.1537], ["Sc", "6c", 0, 0, 0.4239], ["Al", "6c", 0, 0, 0.2813]], "relaxed_in": "r²SCAN", "starting_structure": "a calculated one from the Alexandria database"}, "values": {"mean_charges_e": {"Y": 1.29, "Sc": 0.78, "Al": -2.21}, "charges_of_unlike_sites_e": {"Sc1": 0.36, "Sc2": 1.21}, "mean_basin_volumes_Å3": {"Y": 18.5, "Sc": 17.4, "Al": 35.5}}, "ground_state": {"method": "r²SCAN", "program": "our DFT code", "energy_above_hull_meV_per_atom": 49, "magnetic_order": "none"}, "run_times": {"this_property": ["Our DFT code, r²SCAN single point with Bader charges (7 atoms, 675 k-points): 15 s on 4 vCPUs (AMD EPYC)."]}}